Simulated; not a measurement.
{"material": "monolayer PdS₂ on Ti₂CCl₂", "family": "contacts to monolayer semiconductors", "design": {"channel": "PdS2", "contact": "Ti2CCl2", "face": null}, "system": "monolayer PdS₂ on Ti₂CCl₂", "channel": "PdS₂", "contact": "Ti₂CCl₂", "contact_structure": "chlorine-ended MXene", "contact_face": "(0001)", "method": "One unstrained sheet on a slab of the contact, relaxed in r²SCAN+rVV10 by our DFT code, with 0.1 eV of Gaussian smearing, from a structure that the learned potential PET-MAD had chosen and relaxed. The free sheet's HSE06 band edges, with spin–orbit shifts from r²SCAN in VASP, are placed by the electrostatic potential at the sheet's innermost atoms. The values are the cells' weighted mean.", "check_against_measurements": {"summary": "Against published spectra of 18 monolayers on clean conductors (such as those of Bruix et al.), hole barriers were 0.20 eV off (root mean square, and 0.64 at worst), and the change from one channel to another 0.13 eV off, while three monolayer transistors' electron barriers (Xing et al. and Liu et al.) were 0.16 to 0.63 eV under the calculated ones. The change from one contact to another is much less sure: in those spectra it was 0.23 eV off, no better than predicting no change (0.20), and in devices, mostly of thicker flakes that were calculated as one sheet, it was 0.34 eV off against 0.42, a gain that rests on one laboratory's series, with only 5 of 14 large calculated changes measured at half their size or more. One more measured contact gave no result, as its relaxation didn't settle. A later comparison, with one spectrum each of MoSSe, WSSe, PtTe₂, phosphorene, arsenene and PbI₂ (such as that of Sakano et al.), was worse: their hole barriers were 0.38 eV off (0.73 for phosphorene), and a change of channel 0.41 eV, against 0.73 for predicting none. Beyond those, only the dichalcogenides of Mo and W, PtSe₂, InSe and GaSe were compared. The other properties, the metallic compounds and most of the other contacts weren't.", "properties": {"electron barrier": {"bar": "missed, with an error of 0.23 eV in a change of contact in spectra, against 0.20 for predicting no change, though it met the bar in devices and, over all the spectra, for a change of channel", "least_change_taken_as_resolved": "0.45 eV"}, "hole barrier": {"bar": "missed, with an error of 0.23 eV in a change of contact in spectra, against 0.20 for predicting no change, though it met the bar in devices and, over all the spectra, for a change of channel", "least_change_taken_as_resolved": "0.45 eV"}}, "failed": {"a barrier's change between two contacts, against spectra": "an error in a change of 0.23 eV, against a bar of 0.40 and 0.20 for predicting no change, though it beat that against devices"}}, "limits": "This is an ideal, clean and static contact to an undoped sheet, unlike a metal that is evaporated straight onto one. The free sheet's edges are moved rigidly, which leaves out the contact's screening of the gap and the mixing of their states. Barriers read from transistors can be far lower. Only pure Fe, Co and Ni have spin, and no charge density wave is looked for, though a contact's free top layer can relax into one. The sheet can shift one thin slab's work function by up to about 0.3 eV.", "definitions": "The electron barrier is the sheet's conduction edge less the Fermi level, and the hole barrier the Fermi level less its valence edge. The spacing is between the two facing planes of atoms. The work of separation parts the two without letting either relax.", "free_sheet": {"structure": "pentagonal", "lattice_A": [5.407, 5.526], "ionisation_energy_eV": 6.224, "electron_affinity_eV": 3.987}, "values": {"electron_barrier_eV": 0.722, "hole_barrier_eV": 1.515, "work_function_of_slab_underside_eV": 4.63, "vacuum_level_change_on_adding_sheet_eV": 0.102, "rigid_work_of_separation_J_per_m2": 0.26, "spacing_between_outer_planes_A": 3.123}, "cells": [{"contact_thickness": "2 layers", "contact_strains": [0.0091, -0.0076], "area_A2": 89.64, "weight": 1, "values": {"electron_barrier_eV": 0.722, "hole_barrier_eV": 1.515, "work_function_of_slab_underside_eV": 4.63, "vacuum_level_change_on_adding_sheet_eV": 0.102, "rigid_work_of_separation_J_per_m2": 0.26, "spacing_between_outer_planes_A": 3.123}, "largest_force_eV_per_A": 0.023, "structure_from_learned_potential": {"cell_A": [[0.0, 5.526, 0.0], [-16.221, 0.0, 0.0], [0.0, 0.0, 32.833]], "symbols": ["S", "S", "Pd", "Pd", "S", "S", "S", "S", "Pd", "Pd", "S", "S", "S", "S", "Pd", "Pd", "S", "S", "Cl", "Cl", "Cl", "Cl", "Cl", "Cl", "Cl", "Cl", "Cl", "Cl", "Ti", "Ti", "Ti", "Ti", "Ti", "Ti", "Ti", "Ti", "Ti", "Ti", "C", "C", "C", "C", "C", "C", "C", "C", "C", "C", "Ti", "Ti", "Ti", "Ti", "Ti", "Ti", "Ti", "Ti", "Ti", "Ti", "Cl", "Cl", "Cl", "Cl", "Cl", "Cl", "Cl", "Cl", "Cl", "Cl", "Cl", "Cl", "Cl", "Cl", "Cl", "Cl", "Cl", "Cl", "Cl", "Cl", "Ti", "Ti", "Ti", "Ti", "Ti", "Ti", "Ti", "Ti", "Ti", "Ti", "C", "C", "C", "C", "C", "C", "C", "C", "C", "C", "Ti", "Ti", "Ti", "Ti", "Ti", "Ti", "Ti", "Ti", "Ti", "Ti", "Cl", "Cl", "Cl", "Cl", "Cl", "Cl", "Cl", "Cl", "Cl", "Cl"], "positions_A": [[-25.958, 3.104, 25.795], [-24.361, 5.869, 25.796], [-23.805, 3.713, 25.138], [-21.104, 6.474, 25.163], [-23.252, 7.08, 24.51], [-21.645, 4.317, 24.517], [-20.556, 3.105, 25.824], [-18.952, 5.865, 25.833], [-18.401, 3.709, 25.168], [-15.697, 6.47, 25.166], [-17.854, 7.073, 24.532], [-16.244, 4.308, 24.531], [-15.143, 3.1, 25.829], [-13.541, 5.869, 25.819], [-12.994, 3.711, 25.157], [-10.294, 6.475, 25.136], [-12.451, 7.08, 24.513], [-10.843, 4.315, 24.506], [-1.623, 2.754, 21.301], [-0.003, -0.009, 21.301], [-4.866, 2.741, 21.312], [-3.246, -0.018, 21.318], [-8.116, 2.75, 21.312], [-6.491, -0.02, 21.305], [-11.356, 2.742, 21.305], [-9.731, -0.013, 21.312], [-14.602, 2.745, 21.318], [-12.981, -0.023, 21.312], [-1.625, 4.602, 19.649], [0.002, 1.838, 19.649], [-4.865, 4.597, 19.654], [-3.246, 1.833, 19.652], [-8.112, 4.597, 19.651], [-6.489, 1.836, 19.653], [-11.355, 4.599, 19.653], [-9.732, 1.834, 19.652], [-14.598, 4.596, 19.652], [-12.979, 1.834, 19.654], [-3.244, 3.675, 18.541], [-1.621, 0.914, 18.54], [-6.488, 3.675, 18.542], [-4.867, 0.912, 18.542], [-9.732, 3.674, 18.542], [-8.11, 0.912, 18.542], [-12.975, 3.675, 18.542], [-11.354, 0.912, 18.542], [0.0, 3.677, 18.54], [-14.598, 0.912, 18.541], [-1.622, 2.758, 17.43], [0.0, -0.005, 17.43], [-4.867, 2.758, 17.431], [-3.245, -0.005, 17.431], [-8.11, 2.757, 17.431], [-6.488, -0.006, 17.432], [-11.355, 2.757, 17.432], [-9.733, -0.006, 17.431], [-14.598, 2.758, 17.431], [-12.976, -0.006, 17.431], [-1.622, 4.605, 15.771], [0.0, 1.842, 15.771], [-4.866, 4.605, 15.771], [-3.244, 1.842, 15.771], [-8.11, 4.605, 15.771], [-6.488, 1.842, 15.771], [-11.355, 4.605, 15.771], [-9.733, 1.842, 15.771], [-14.599, 4.605, 15.771], [-12.977, 1.842, 15.771], [-1.622, 2.763, 12.551], [0.0, 0.0, 12.551], [-4.866, 2.763, 12.551], [-3.244, 0.0, 12.551], [-8.11, 2.763, 12.551], [-6.488, 0.0, 12.551], [-11.355, 2.763, 12.551], [-9.733, 0.0, 12.551], [-14.599, 2.763, 12.551], [-12.977, 0.0, 12.551], [-1.622, 4.605, 10.886], [0.0, 1.842, 10.886], [-4.866, 4.605, 10.886], [-3.244, 1.842, 10.886], [-8.11, 4.605, 10.886], [-6.488, 1.842, 10.886], [-11.355, 4.605, 10.886], [-9.733, 1.842, 10.886], [-14.599, 4.605, 10.886], [-12.977, 1.842, 10.886], [-3.244, 3.684, 9.776], [-1.622, 0.921, 9.776], [-6.488, 3.684, 9.776], [-4.866, 0.921, 9.776], [-9.733, 3.684, 9.776], [-8.11, 0.921, 9.776], [-12.977, 3.684, 9.776], [-11.355, 0.921, 9.776], [0.0, 3.684, 9.776], [-14.599, 0.921, 9.776], [-1.622, 2.763, 8.665], [0.0, 0.0, 8.665], [-4.866, 2.763, 8.665], [-3.244, 0.0, 8.665], [-8.11, 2.763, 8.665], [-6.488, 0.0, 8.665], [-11.355, 2.763, 8.665], [-9.733, 0.0, 8.665], [-14.599, 2.763, 8.665], [-12.977, 0.0, 8.665], [-1.622, 4.605, 7.0], [0.0, 1.842, 7.0], [-4.866, 4.605, 7.0], [-3.244, 1.842, 7.0], [-8.11, 4.605, 7.0], [-6.488, 1.842, 7.0], [-11.355, 4.605, 7.0], [-9.733, 1.842, 7.0], [-14.599, 4.605, 7.0], [-12.977, 1.842, 7.0]]}, "structure_after_dft": {"cell_A": [[0.0, 5.526, 0.0], [-16.221, 0.0, 0.0], [0.0, 0.0, 32.833]], "symbols": ["S", "S", "Pd", "Pd", "S", "S", "S", "S", "Pd", "Pd", "S", "S", "S", "S", "Pd", "Pd", "S", "S", "Cl", "Cl", "Cl", "Cl", "Cl", "Cl", "Cl", "Cl", "Cl", "Cl", "Ti", "Ti", "Ti", "Ti", "Ti", "Ti", "Ti", "Ti", "Ti", "Ti", "C", "C", "C", "C", "C", "C", "C", "C", "C", "C", "Ti", "Ti", "Ti", "Ti", "Ti", "Ti", "Ti", "Ti", "Ti", "Ti", "Cl", "Cl", "Cl", "Cl", "Cl", "Cl", "Cl", "Cl", "Cl", "Cl", "Cl", "Cl", "Cl", "Cl", "Cl", "Cl", "Cl", "Cl", "Cl", "Cl", "Ti", "Ti", "Ti", "Ti", "Ti", "Ti", "Ti", "Ti", "Ti", "Ti", "C", "C", "C", "C", "C", "C", "C", "C", "C", "C", "Ti", "Ti", "Ti", "Ti", "Ti", "Ti", "Ti", "Ti", "Ti", "Ti", "Cl", "Cl", "Cl", "Cl", "Cl", "Cl", "Cl", "Cl", "Cl", "Cl"], "positions_A": [[-25.955, 3.095, 25.649], [-24.367, 5.857, 25.649], [-23.809, 3.708, 24.996], [-21.102, 6.464, 25.013], [-23.247, 7.08, 24.37], [-21.653, 4.313, 24.373], [-20.553, 3.088, 25.67], [-18.96, 5.84, 25.681], [-18.405, 3.691, 25.02], [-15.696, 6.454, 25.019], [-17.851, 7.057, 24.389], [-16.251, 4.294, 24.389], [-15.141, 3.078, 25.68], [-13.548, 5.852, 25.669], [-12.999, 3.702, 25.012], [-10.292, 6.472, 24.995], [-12.448, 7.077, 24.372], [-10.854, 4.318, 24.37], [-1.62, 2.757, 21.243], [-0.001, -0.006, 21.243], [-4.864, 2.737, 21.258], [-3.244, -0.019, 21.267], [-8.115, 2.751, 21.253], [-6.489, -0.022, 21.249], [-11.353, 2.74, 21.249], [-9.727, -0.012, 21.254], [-14.598, 2.744, 21.267], [-12.978, -0.027, 21.258], [-1.623, 4.597, 19.585], [0.002, 1.834, 19.585], [-4.865, 4.592, 19.59], [-3.244, 1.83, 19.588], [-8.111, 4.593, 19.584], [-6.488, 1.83, 19.588], [-11.354, 4.593, 19.588], [-9.732, 1.83, 19.584], [-14.598, 4.593, 19.588], [-12.977, 1.829, 19.59], [-3.244, 3.675, 18.501], [-1.622, 0.915, 18.499], [-6.487, 3.675, 18.501], [-4.866, 0.911, 18.502], [-9.733, 3.675, 18.499], [-8.11, 0.912, 18.499], [-12.976, 3.674, 18.502], [-11.355, 0.912, 18.501], [0.0, 3.678, 18.499], [-14.598, 0.912, 18.501], [-1.622, 2.758, 17.413], [0.001, -0.005, 17.413], [-4.866, 2.757, 17.415], [-3.244, -0.006, 17.414], [-8.11, 2.757, 17.413], [-6.488, -0.006, 17.414], [-11.355, 2.757, 17.414], [-9.732, -0.006, 17.413], [-14.598, 2.758, 17.414], [-12.976, -0.006, 17.415], [-1.622, 4.605, 15.746], [0.0, 1.842, 15.746], [-4.866, 4.605, 15.746], [-3.244, 1.842, 15.746], [-8.11, 4.605, 15.746], [-6.488, 1.842, 15.746], [-11.355, 4.605, 15.746], [-9.733, 1.842, 15.746], [-14.599, 4.605, 15.746], [-12.977, 1.842, 15.746], [-1.622, 2.763, 12.62], [0.0, 0.0, 12.62], [-4.866, 2.763, 12.62], [-3.244, 0.0, 12.62], [-8.11, 2.763, 12.62], [-6.488, 0.0, 12.62], [-11.355, 2.763, 12.62], [-9.733, 0.0, 12.62], [-14.599, 2.763, 12.62], [-12.977, 0.0, 12.62], [-1.622, 4.605, 10.952], [0.0, 1.842, 10.952], [-4.866, 4.605, 10.952], [-3.244, 1.842, 10.952], [-8.11, 4.605, 10.952], [-6.488, 1.842, 10.952], [-11.355, 4.605, 10.952], [-9.733, 1.842, 10.952], [-14.599, 4.605, 10.952], [-12.977, 1.842, 10.952], [-3.244, 3.684, 9.866], [-1.622, 0.921, 9.866], [-6.488, 3.684, 9.866], [-4.866, 0.921, 9.866], [-9.733, 3.684, 9.866], [-8.11, 0.921, 9.866], [-12.977, 3.684, 9.866], [-11.355, 0.921, 9.866], [0.0, 3.684, 9.866], [-14.599, 0.921, 9.866], [-1.622, 2.763, 8.78], [0.0, 0.0, 8.78], [-4.866, 2.763, 8.78], [-3.244, 0.0, 8.78], [-8.11, 2.763, 8.78], [-6.488, 0.0, 8.78], [-11.355, 2.763, 8.78], [-9.733, 0.0, 8.78], [-14.599, 2.763, 8.78], [-12.977, 0.0, 8.78], [-1.622, 4.605, 7.111], [0.0, 1.842, 7.111], [-4.866, 4.605, 7.111], [-3.244, 1.842, 7.111], [-8.11, 4.605, 7.111], [-6.488, 1.842, 7.111], [-11.355, 4.605, 7.111], [-9.733, 1.842, 7.111], [-14.599, 4.605, 7.111], [-12.977, 1.842, 7.111]]}}], "run_times": ["starting structure from the learned potential PET-MAD (118 atoms): 80 s on 16 vCPUs (AMD EPYC).", "r²SCAN+rVV10 relaxation in our DFT code (118 atoms): 277 s on 60 vCPUs (AMD EPYC).", "r²SCAN+rVV10 single point in our DFT code (118 atoms): 271 s on 60 vCPUs (Intel Xeon).", "r²SCAN+rVV10 single points on the whole and its two parts in our DFT code (118 atoms): 110 s on 60 vCPUs (AMD EPYC)."]}